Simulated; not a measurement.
{"formula": "Ni(H3PO4)2(H2PO4)2", "space_group": "P-1", "property": "relaxed structure and formation energy", "method": {"name": "r²SCAN+U+rVV10 (U = 2.4 eV on Ni)", "program": "dft", "known_error": "On molecular and organic crystals with hydrogen in our tests, none with a Hubbard U, it put 14 formation energies 0.1 eV per atom below their measured enthalpies, and made volumes 5% too small, on average. Its competing phases and elements may have used any of our builds. Put on one zero, their energies agreed within 0.13 meV per atom in nine of ten, but about one magnetic run in fifty ended in another state."}, "notes": ["A learned potential took the relaxation's first steps, and DFT finished it. No distortion of lower symmetry was looked for, except any that an order of spins or orbitals brings, so the crystal may be unstable against one.", "The hull is built from a list of measured and predicted phases of these elements, in the same method. Most of those were relaxed by a learned potential and then loosely by DFT, which in a few left the potential's cell as it was.", "The energies of the metals with a U, and of O₂, F₂ and Cl₂, each have a shift that is fitted to measured formation enthalpies.", "The formation energy leaves out zero-point energy, which matters with so much hydrogen.", "A label such as H1 counts that element's sites, in the structure's order.", "The formation energy is relative to Ni's fitted energy, H₂ molecules, black P (measured enthalpies usually start from red P or else from white P, which lies higher) and O₂'s fitted energy.", "Our list of phases has no other structure of this formula, so none was compared.", "In our tests on oxides of divalent Mn or Ni, the gap in r²SCAN with a U was mostly too narrow, by up to 1.8 eV.", "r²SCAN+U+rVV10 can choose the wrong magnetic order, or give one to a crystal that really has none."], "caution": "Some of these results are doubtful; see the notes after them.", "values": {"formation_energy_eV_per_atom": -1.724, "energy_above_hull_meV_per_atom": 0, "band_gap_eV": 4.9, "gap_is_direct": false, "least_direct_gap_eV": 4.99, "density_g_per_cm3": 2.6, "volume_Å3_per_atom": 9.23, "magnetic_order": "ferromagnetic", "kind_of_order_is_decided_in_this_method": false, "net_moment_μB_per_formula_unit": 2.0, "dimensions_of_bonding": 1, "is_polar": false, "nearest_neighbours_Å": {"H–O": 0.98, "P–O": 1.51, "Ni–O": 2.04}, "neighbours": {"Ni": "6 O (2 at 2.04, 2 at 2.08 and 2 at 2.10 Å) [NiO₆ octahedron]", "H1": "1 O at 1.04 Å, facing 1 O at 1.45 Å (O–H···O 178°)", "H2 and H5": "1 O at 0.98 Å, facing 1 O at 1.78 to 1.79 Å (O–H···O 154 to 163°)", "H3 and H4": "1 O at 1.01 to 1.02 Å, facing 1 O at 1.51 to 1.58 Å (O–H···O 165 to 171°)", "P1 and P2": "4 O at 1.51 to 1.57 Å", "O1, O2, O5, O7 and O8": "1 H at 0.98 to 1.04 Å and 1 P at 1.54 to 1.57 Å", "O3 and O6": "1 P at 1.51 to 1.52 Å and 1 Ni at 2.08 to 2.10 Å (P–O–Ni 133 to 135°)", "O4": "1 H at 1.45 Å (bonded to another atom), 1 P at 1.52 Å and 1 Ni at 2.04 Å (P–O–Ni 129°)"}, "lowest_mixture_of_other_formulas": [{"formula": "(H3PO4)2·H2O", "space_group": "P2_1/c", "share_of_atoms": 0.613, "formation_energy_eV_per_atom": -1.584, "structure_is_from": "the Materials Project"}, {"formula": "NiH2P2O7", "space_group": "P2_1/c", "share_of_atoms": 0.387, "formation_energy_eV_per_atom": -1.933}], "energy_above_that_mixture_meV_per_atom": -5}, "structure": {"cell": {"a": 5.201, "b": 7.097, "c": 7.968, "alpha": 100.37, "beta": 97.33, "gamma": 92.69}, "sites": [["Ni", "1a", 0, 0, 0], ["H", "2i", 0.011, 0.6338, 0.7633], ["H", "2i", 0.2265, 0.1325, 0.5741], ["H", "2i", 0.3505, 0.3187, 0.9621], ["H", "2i", 0.3645, 0.9107, 0.2643], ["H", "2i", 0.4023, 0.423, 0.3568], ["P", "2i", 0.0498, 0.3241, 0.752], ["P", "2i", 0.4316, 0.8281, 0.7712], ["O", "2i", 0.0991, 0.4971, 0.2718], ["O", "2i", 0.1034, 0.2326, 0.5667], ["O", "2i", 0.1056, 0.8158, 0.1715], ["O", "2i", 0.1579, 0.8191, 0.8177], ["O", "2i", 0.3116, 0.3952, 0.8681], ["O", "2i", 0.3499, 0.1636, 0.0818], ["O", "2i", 0.442, 0.6483, 0.6263], ["O", "2i", 0.4662, 0.0096, 0.6862]], "relaxed_in": "r²SCAN+U+rVV10 (U = 2.4 eV on Ni)", "before_relaxation": {"source": "a guess, made by putting other elements into another crystal's structure, and relaxing or resizing it with learned potentials", "space_group": "P-1", "cell": {"a": 5.307, "b": 7.178, "c": 8.433, "alpha": 99.81, "beta": 98.31, "gamma": 92.31}, "sites": [["Ni", "1a", 0, 0, 0], ["H", "2i", 0.0173, 0.6266, 0.7736], ["H", "2i", 0.226, 0.1331, 0.5993], ["H", "2i", 0.3414, 0.3093, 0.968], ["H", "2i", 0.3667, 0.9139, 0.2556], ["H", "2i", 0.3999, 0.417, 0.3332], ["P", "2i", 0.0493, 0.3205, 0.7649], ["P", "2i", 0.4343, 0.8303, 0.7841], ["O", "2i", 0.0927, 0.4993, 0.2589], ["O", "2i", 0.1038, 0.2324, 0.592], ["O", "2i", 0.1074, 0.8168, 0.166], ["O", "2i", 0.1702, 0.8208, 0.8308], ["O", "2i", 0.3046, 0.3872, 0.8783], ["O", "2i", 0.3429, 0.1589, 0.0788], ["O", "2i", 0.4437, 0.6507, 0.6516], ["O", "2i", 0.4656, 0.008, 0.7002]]}}, "notes_on_the_results": {"notes": ["The lowest orders that were compared lie within 1 meV per magnetic atom of each other, so in this method the crystal would order only below about 10 K, if at all, unless other pairs of spins couple more strongly.", "Through its 6 O, Ni shares corners with 6 P. Through its 4 O, P1 shares a corner with 1 Ni. Through its 4 O, P2 shares corners with 2 Ni.", "The strongest bonds, judged by their lengths, form chains, and the shortest contact between those is H–O at 1.45 Å. Between atoms other than H it is O–O at 2.50 Å.", "The relaxed crystal is itself among the listed phases, one built by analogy with a form of CoH₁₀P₄O₁₆.", "The magnetic order is undecided, since the lowest states are too close to rank with confidence.", "Occupations of the d shells' natural orbitals, out of 1 for each spin, with U = 2.4 eV on Ni: Ni, majority 1.00 × 4, 0.99 and minority 1.00 × 3, 0.12, 0.10.", "The band gap runs from the top of the valence bands at the zone-boundary point k = (0.5, −0.5, 0) in the majority spin to the bottom of the conduction bands at the zone-boundary point k = (0, 0.5, −0.5) in the other. The least direct gap within one spin lies at the zone-boundary point k = (0.5, 0.5, −0.5). Here k is in the reciprocal axes of the conventional cell."]}, "run_times": {"relaxation_and_ground_state": ["The learned potential PET-OMat, first guess at the structure, which DFT may not use (31 atoms): 12 s on 4 vCPUs (Intel Xeon).", "r²SCAN+U+rVV10 single point, 14 runs: from 11 s (31 atoms, 40 k-points, light settings) to 35 s (62 atoms, 24 k-points, spin-polarised, light settings) on 16 vCPUs (Intel Xeon), summing to 4.2 min.", "r²SCAN+U+rVV10 relaxation, 4 runs (spin-polarised): from 50 s (31 atoms, 40 k-points, 11 steps) to 1.7 min (62 atoms, 80 k-points, 2 steps) on 16 vCPUs (Intel Xeon), summing to 4.6 min.", "r²SCAN+U+rVV10 single point with band energies, 2 runs (31 atoms, 160 k-points, spin-polarised): 41 s (bands at 36 k-points) and 55 s (bands at 130 k-points) on 16 vCPUs (Intel Xeon).", "Together these used 2.8 vCPU-hours."]}}